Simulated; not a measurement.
{"step": "(Cp)* → cyclo[CCHCHCHCH]* + H*", "abbreviations": {"Cp": "cyclopentadienyl, C5H5"}, "face": "CoAl(110)", "about": "Part of a network of reactions for the thermal atomic layer deposition of CoAl on itself. The slab was cut from the crystal at rev-vdW-DF2's lattice (a = 2.839 Å), and is 6.2 Å thick, with its lowest 50% of atoms held and Al and Co outermost. It's the face that NiAl and RhAl have lowest in rev-vdW-DF2, and its surface energy is 5% above that of CoAl's own lowest, (210), at the middle of the film's range of chemical potentials. In rev-vdW-DF2's tests of this slab with Cl, CO and an adatom, a finer k-mesh than the energies' moved an energy of adsorption by up to 0.02 eV (0.8%), a wider cell (where the site was the same) by 0.006 eV (0.3%), and more held layers by 0.04 eV (1.9%), where the percentages are of those energies' mean size. The clean slab has no moment in rev-vdW-DF2, but r²SCAN+rVV10 has a magnetic state that is 41 meV an atom lower, which isn't used.", "method": "Plane-wave PAW DFT in our DFT code. rev-vdW-DF2 made the structures and vibrations, from starts that learned potentials proposed, and r²SCAN+rVV10, optB88-vdW and RPBE are single points on those structures. optB88-vdW is close kin to rev-vdW-DF2, so their agreement shows little, and RPBE has no dispersion, so it binds large fragments too weakly. A star marks what is adsorbed. Each fragment is alone in its cell on a clean face, where a film that grows is crowded and rough. Energies are electronic, with no zero-point energy unless they say so. The slab is Al32Co32, with its lowest 32 atoms held, in a cell of 0.91 nm² by 22.5 Å, with a dipole correction. Its k-mesh is 2×2 shifted for structures and 3×3 shifted for energies, which are extrapolated from a Gaussian smearing of 0.2 eV. Each energy had a search for lower electronic states. rev-vdW-DF2's also tested for a magnet, and the other methods have spin only where it found one. Wavenumbers are with the slab held still, so by the reduced mass the stretch of a bond to one of its atoms is too low, by up to about half where that atom is much the lighter. Reactants and products are each at their lowest found, and apart, from runs that aren't among those timed here. Atoms count as bonded within 1.22 times the sum of their covalent radii plus 0.1 Å, and hollows of different stacking aren't told apart.", "search": "The learned potential PET-MAD began 18 scans and 40 guesses with the bonds half made, and refined the lowest, which it also tried at 24 other places. Another learned potential climbed from 32 copies of the lowest tops. DFT tried 1 of the lowest paths, and a lower one may exist. Moves between sites and conformers are taken to be faster than the step. One calculator jumped between all these structures, which is the likely cause of any warning on its trajectory's energy.", "known_errors": ["Against 15 barriers of small molecules on Ru, Rh, Ir and NiAl, derived from measurements (three are those of functionals that match molecular beams, one of them RPBE), the mean absolute error was 0.41 eV (46% of the mean size) in rev-vdW-DF2, 0.50 (55%) in r²SCAN+rVV10, 0.35 (39%) in optB88-vdW and 0.16 (18%) in RPBE. On average rev-vdW-DF2 put the 7 from the gas 0.56 eV (77%) too low, the 5 splittings on the surface 0.29 eV (31%) too low and the 3 recombinations 0.28 eV (22%) too high. In rev-vdW-DF2, 29 differences between them of over 0.2 eV (0.87 on average) were 58% off, and 86% had the right sign. So rev-vdW-DF2 missed our pass mark (0.2 eV and 25%, with differences under 50% off and 85% right in sign). RPBE met it. Trends between faces are barely tested. No measured case had a halogen, a precursor or a large ligand, or was on Mo or a silicide.", "A random 162 steps were searched again on PET-MAD alone, about three times as hard and from another seed. In rev-vdW-DF2 its top was over 0.1 eV lower (about 14% of a typical barrier) in 24, and that much higher in 11. Only 10 of the lower ones were converged saddles that lead to the products, and those were at most 0.5 eV lower.", "As a test of the program alone, VASP made r²SCAN+rVV10 single points on the same structures for 1099 steps of smaller fragments without spin. Its barriers differed from our DFT code's by a mean 0.004 eV (0.6% of their mean size), and by at most 0.03."], "outcome": "The top is a saddle that was converged on DFT's forces, with a negative curvature along its mode. DFT relaxations from its two sides gave the structures before and after it. Those could stop at 0.05 eV/Å, so either may be a shelf and no true minimum.", "top_above_the_reactants_eV": {"rev-vdW-DF2": 0.78, "r²SCAN+rVV10": 0.87, "optB88-vdW": 0.74, "RPBE": 0.66, "range": "0.21 eV, 28% of their mean size (0.13 eV without RPBE)"}, "reaction_energy_eV": {"rev-vdW-DF2": 0.2, "r²SCAN+rVV10": 0.3, "optB88-vdW": 0.15, "RPBE": 0.2, "range": "0.15 eV, 71% of their mean size (0.15 eV without RPBE)", "signs": "agree"}, "rates": {"about": "By transition-state theory, at kT/h over the highest in free energy of the top and the two sides, with no tunnelling, diffusion or count of equivalent paths. Where two fragments meet, a constant is per site, and is to be multiplied by both coverages. The adsorbate's atoms vibrate harmonically on a rigid slab, with imaginary modes and those under 50 cm⁻¹ raised to that, which understates the entropy of what is loosely bound.", "°C": [200, 300, 400], "forward": {"rev-vdW-DF2_zero_point_change_to_the_top_eV": -0.15, "rev-vdW-DF2_prefactor_over_the_top_at_300_°C_per_s": "2.9e+13", "log10_rate_constant_per_s": {"rev-vdW-DF2": [6.6, 7.9, 8.8], "r²SCAN+rVV10": [5.7, 7.1, 8.1], "optB88-vdW": [7.0, 8.2, 9.1], "RPBE": [7.9, 8.9, 9.7], "range": [2.2, 1.8, 1.6], "range_without_RPBE": [1.3, 1.1, 1.0]}}, "backward": {"rev-vdW-DF2_zero_point_change_to_the_top_eV": -0.01, "rev-vdW-DF2_prefactor_over_the_top_at_300_°C_per_s": "1.0e+13", "log10_rate_constant_per_s": {"rev-vdW-DF2": [6.9, 8.0, 8.8], "r²SCAN+rVV10": [7.0, 8.1, 8.9], "optB88-vdW": [6.7, 7.8, 8.6], "RPBE": [8.1, 9.0, 9.7], "range": [1.4, 1.2, 1.1], "range_without_RPBE": [0.3, 0.3, 0.3]}}}, "in_rev-vdW-DF2": {"apart": {"(Cp)*": "C to 1 Al; C to 1 Co (×2); C to 1 Al and 1 Co (×2)", "cyclo[CCHCHCHCH]*": "C to 1 Al and 2 Co; C to 1 Co (×2)", "H*": "H to 2 Co"}, "along_the_path": {"before": {"eV_against_the_top_on_the_structures_mesh": -0.41, "parting_C3–H4_Å": 1.14, "bonded": "C to 1 Al; C to 1 Al and 1 Co; C to 1 Co"}, "top": {"eV_against_the_top_on_the_structures_mesh": 0.0, "parting_C3–H4_Å": 1.69, "bonded": "C to 1 Al; C to 1 Al and 2 Co; H to 1 Co; C to 1 Co"}, "after": {"eV_against_the_top_on_the_structures_mesh": -0.42, "parting_C3–H4_Å": 2.81, "bonded": "C to 1 Al; C to 1 Al and 2 Co; H to 1 Al and 2 Co; C to 1 Co"}}, "at_the_top": {"bonds_to_the_slab_Å": {"C1–Al(s)": [2.27], "C3–Co(s)": [1.97, 2.35], "C3–Al(s)": [2.2], "H4–Co(s)": [1.51], "C5–Co(s)": [2.08]}, "own_bonds_Å": {"C1–C3": 1.45, "C3–C5": 1.47, "C5–C7": 1.46, "C1–C9": 1.44, "C7–C9": 1.38}, "bader_charge_e": -0.95, "bader_charges_e": {"C1": -0.28, "C3": -0.47, "C5": -0.16, "C7": -0.07, "C9": -0.04}, "work_function_eV": {"clean": 5.0, "with_it": 4.61}, "d_band_centre_of_the_bonded_atoms_when_clean_eV": -0.72, "largest_move_of_a_slab_atom_Å": 0.2, "wavenumbers_cm-1": "734i 81 103 188 203 226 346 409 570 584 662 708 746 792 805 875 981 1010 1042 1084 1122 1239 1276 1346 1454 1877 3008 3080 3113 3130", "structure_Å": "C1 0.00 0.00 2.20; H2 0.05 -1.09 2.26; C3 -1.03 0.74 1.49; H4 -2.65 0.27 1.40; C5 -0.86 2.14 1.94; H6 -1.73 2.76 2.18; C7 0.28 2.18 2.84; H8 0.62 3.08 3.35; C9 0.78 0.91 3.00; H10 1.63 0.62 3.60; Al(s) 0.39 0.05 -0.04; Co(s) -0.58 2.40 -0.11; Co(s) -2.15 0.18 -0.02"}}, "run_times": ["a search for a fragment's poses with the learned potential PET-MAD (74 atoms): 495 s on 16 vCPUs (AMD EPYC).", "a search for a step's saddles with the learned potential PET-MAD (74 atoms): 961 s on 16 vCPUs (AMD EPYC).", "rev-vdW-DF2 search for a saddle and its ends in our DFT code, with the learned potential PET-MAD choosing the steps (74 atoms): 340 s on 16 vCPUs (AMD EPYC).", "rev-vdW-DF2 relaxation of a slab in our DFT code (64 atoms): 17 s on 16 vCPUs (AMD EPYC).", "rev-vdW-DF2 single point on a slab in our DFT code, with a search for lower electronic states, 3 runs (64 to 74 atoms): 11 to 409 s each on 16 vCPUs (AMD EPYC).", "r²SCAN+rVV10 single point on a slab in our DFT code, with a search for lower electronic states, 2 runs (64 to 74 atoms): 62 to 147 s each on 16 vCPUs (AMD EPYC).", "optB88-vdW single point on a slab in our DFT code, with a search for lower electronic states, 2 runs (64 to 74 atoms): 23 to 43 s each on 16 vCPUs (AMD EPYC).", "RPBE single point on a slab in our DFT code, with a search for lower electronic states, 2 runs (64 to 74 atoms): 15 to 29 s each on 16 vCPUs (AMD EPYC).", "searches for saddles and their ends with a learned potential, and not DFT (74 atoms): 8 s on one shared H100.", "rev-vdW-DF2 force constants of an adsorbate by finite differences in our DFT code, 2 runs (74 atoms): 354 to 380 s each on 16 vCPUs (AMD EPYC)."]}